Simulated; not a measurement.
{"formula": "Ta3AlC2", "space_group": "P6_3/mmc", "property": "Seebeck coefficient against doping and temperature", "of": {"carriers": "electrons"}, "method": {"name": "Boltzmann equation at a constant relaxation time, on HSE06's bands with spin–orbit coupling, as our own script fitted them to its levels and r²SCAN's", "program": "The DFT code and BoltzTraP2 26.3.1", "known_error": "In our tests on five undoped semimetals at 300 K, it had the wrong sign in two, and missed the measured coefficients by 8 to 79 μV/K, while it gave another, Fe₂VAl, a false gap of about 1 eV. Our only test on a doped crystal whose bands overlap by over 0.1 eV in r²SCAN was Cu₃SbSe₄, which is really a semiconductor, and there it missed measured coefficients by up to 370 μV/K. Our checks add no k-points between the lines that a note describes, so a value can occasionally be off by several times what they show, above all where many bands cross near an edge, as in a supercell."}, "notes": ["Each mass is that of one parabolic band with as many electrons and the same conductivity or Seebeck coefficient. Those are of the electrons alone, and count the undoped crystal's own among them.", "The values without an axis are for grains of all orientations side by side.", "While one sign of carrier conducts, the coefficient depends on how the relaxation time changes with energy, and not on its length. The second set of values has scattering in proportion to the density of states, which in doped crystals missed measurements by more, nearly always falling short, and sometimes had the wrong sign. Among undoped semimetals it had the measured sign in CoSi, NbP, NbAs and TaAs, but on r²SCAN's bands not in Fe₂VAl.", "Doping only moves the Fermi level in the static crystal's bands, which is crude at 10²¹ per cm³. Phonon drag and polarons are left out, and whether the crystal can be so doped or so heated isn't calculated."], "caution": "Some of these results are doubtful; see the notes after them.", "values": {"net_doping_per_cm3": [1e+18, 1e+19, 1e+20, 1e+21], "seebeck_coefficient_microvolt_per_K": {"300 K": [-20, -23, -43, -41], "600 K": [-18, -21, -46, -73], "900 K": [-17, -19, -37, -88]}, "seebeck_coefficient_with_scattering_by_density_of_states_microvolt_per_K": {"300 K": [-8, -9, -12, 0], "600 K": [-2, -2, -6, -5], "900 K": [-2, -2, -4, -9]}, "seebeck_coefficient_by_axis_microvolt_per_K": {"a": {"300 K": [-32, -35, -51, -39], "600 K": [-29, -32, -56, -72], "900 K": [-26, -27, -45, -91]}, "c": {"300 K": [9, 6, -20, -47], "600 K": [9, 6, -21, -74], "900 K": [3, 1, -16, -80]}}, "conductivity_over_relaxation_time_1e18_per_ohm_m_s": {"300 K": [24, 24, 28, 88], "600 K": [33, 33, 35, 84], "900 K": [45, 45, 46, 81]}, "conductivity_over_relaxation_time_by_axis_1e18_per_ohm_m_s": {"a": {"300 K": [25, 25, 31, 98], "600 K": [35, 35, 38, 94], "900 K": [48, 48, 49, 91]}, "c": {"300 K": [22, 22, 22, 69], "600 K": [29, 29, 29, 65], "900 K": [38, 38, 39, 62]}}, "undoped_seebeck_coefficient_microvolt_per_K": {"300 K": -19, "600 K": -17, "900 K": -17}, "undoped_seebeck_coefficient_with_scattering_by_density_of_states_microvolt_per_K": {"300 K": -8, "600 K": -2, "900 K": -2}, "undoped_seebeck_coefficient_by_axis_microvolt_per_K": {"a": {"300 K": -32, "600 K": -28, "900 K": -25}, "c": {"300 K": 9, "600 K": 9, "900 K": 3}}, "undoped_conductivity_over_relaxation_time_1e18_per_ohm_m_s": {"300 K": 24, "600 K": 33, "900 K": 45}, "undoped_conductivity_over_relaxation_time_by_axis_1e18_per_ohm_m_s": {"a": {"300 K": 25, "600 K": 34, "900 K": 48}, "c": {"300 K": 22, "600 K": 29, "900 K": 38}}, "undoped_carriers_of_each_sign_per_cm3": {"300 K": 7.5e+19, "600 K": 1.3e+20, "900 K": 2.3e+20}, "fermi_level_above_the_conduction_band_bottom_eV": {"300 K": [0.09, 0.09, 0.12, 0.29], "600 K": [0.08, 0.09, 0.11, 0.28], "900 K": [0.08, 0.08, 0.1, 0.25]}, "conductivity_mass_in_electron_masses": {"300 K": [0.17, 0.17, 0.18, 0.32], "600 K": [0.22, 0.22, 0.23, 0.34], "900 K": [0.28, 0.28, 0.29, 0.38]}, "seebeck_mass_in_electron_masses": {"300 K": [0.84, 0.85, 0.89, 1.4], "600 K": [1.0, 1.0, 1.0, 1.3], "900 K": [1.2, 1.2, 1.2, 1.3]}, "highest_power_factor_over_relaxation_time_1e10_W_per_m_K2_s": {"300 K": 15, "600 K": 44, "900 K": 63}, "doping_at_that_power_factor_per_cm3": {"300 K": 8e+20, "600 K": 1e+21, "900 K": 1e+21}, "seebeck_coefficient_at_that_power_factor_microvolt_per_K": {"300 K": -46, "600 K": -74, "900 K": -88}, "overlap_of_these_bands_eV": 0.2}, "structure": {"cell": {"a": 3.087, "c": 19.203}, "sites": [["Ta", "2a", 0, 0, 0], ["Ta", "4f", "1/3", "2/3", 0.1342], ["Al", "2b", 0, 0, 0.25], ["C", "4f", "1/3", "2/3", 0.5682]], "relaxed_in": "r²SCAN", "starting_structure": "a measured one from the Crystallography Open Database"}, "ground_state": {"method": "r²SCAN", "program": "dft", "energy_above_hull_meV_per_atom": 0, "magnetic_order": "none"}, "notes_on_the_results": {"notes": ["The bands are r²SCAN's, corrected by a fit to HSE06's own levels at 40 k-points. Near the edges the fit misses a point that is left out of it by about 6 meV, on average.", "The bands have an overlap of 0.20 eV, against an overlap of 0.24 eV in r²SCAN with spin–orbit coupling. A narrow gap or an overlap can change much with the method, and these results with it. HSE06 was made self-consistent on a thin k-mesh, which can widen a narrow gap by about 0.05 eV.", "The sums count the calculated bands' states within 1.2 eV of the band edges, with BoltzTraP2's limit on the Fermi function's argument (fd._FD_XMAX) set to 60. For the second set, our script finds the mean squared velocity at each energy in bins of 0.005 meV, on up to eight randomly shifted k-meshes.", "BoltzTraP2 interpolated the bands from 1,428 k-points that symmetry leaves distinct, and misses further points near the edges by about 2 meV. The crystal's lattice planes lie up to 19.2 Å apart, so each k-point near a band edge was put on a line of 16 across the zone, at right angles to those planes. As a check, the sums were repeated with lines of half as many, and with a Fourier series that is smoother from one line to the next, and on a coarser mesh of the interpolated bands, each time with other random shifts. That changes the given tables of Seebeck coefficients and conductivities by 1% or less, with a coefficient's size taken as at least 86 μV/K and at most 500.", "If the real crystal has a gap, even HSE06 may leave it too narrow or closed, since the structure was relaxed without one, which can move the bonds that set it.", "The undoped crystal's own electrons and holes change the coefficient by 10 μV/K or more up to 10²⁰ per cm³ at 300 K, up to 10²⁰ at 600 K and up to 10²¹ at 900 K, and the second set's often at heavier doping and lower temperature too. Those values hang on the overlap, and on giving electrons and holes the same relaxation time.", "The undoped values hang on the overlap, and the coefficient above all on the assumption that electrons and holes have the same relaxation time.", "The highest power factor is sought among the dopings of 10¹⁷ to 10²¹ per cm³ that give the coefficient the carriers' own sign, and leave the Fermi level within 0.5 eV of the overlap. At 900 K it is still rising at one of those limits. At 300, 600 and 900 K its coefficient is under 100 μV/K in size, so the carriers' own conduction of heat would leave a poor thermoelectric."]}, "run_times": {"this_property": ["r²SCAN+SOC single point with band energies, 16 runs (12 atoms, 507 k-points): from 17 s (bands at 6 k-points) to 2.6 min (bands at 122 k-points) on 16 vCPUs, summing to 25 min.", "Gaussian-process model of a hybrid's correction to the bands, 3 runs: 2 to 4 s each on 4 vCPUs (AMD EPYC), summing to 9 s.", "HSE06+SOC single point with band energies, 2 runs (12 atoms, 27 k-points, light settings): 6.3 min (bands at 15 k-points) and 12 min (bands at 19 k-points) on 16 vCPUs (Intel Xeon).", "BoltzTraP2, band interpolation and Boltzmann transport, 4 runs (12 atoms, 10 bands): from 57 s to 1.8 min (both of those: 1,428 irreducible k-points) on 4 vCPUs (AMD EPYC), summing to 5.1 min.", "Together these used 12 vCPU-hours."]}}